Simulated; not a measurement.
{"material": "amorphous SiO₂/largely crystalline HfO₂ with an oxide layer of 75% Sc and 25% Mo", "family": "dipole layers between amorphous silica and largely crystalline hafnia", "design": {"dopant": "Sc", "codopant": "Mo", "share": 25}, "added_cations_1e14_per_cm2": {"Mo": 1.81, "Sc": 5.44}, "method": "Learned potentials made this structure. NEP89 quenched the two films, and PET-MAD relaxed them, and then, with every mass set to 25 u, melted the middle of the stack at 5000 K, held it at 3200 K for 4.5 ps, cooled it to 1400 K in 9 ps and then to 100 K, and relaxed it. r²SCAN at 500 eV (PAW, Γ point, dipole correction) then relaxed it for up to 12 steps, towards 0.12 eV/Å. Atoms tagged 0 stayed where the potentials put them, and those tagged 2 moved as one body. The undoped stacks' and crystalline oxides' values were calculated beforehand in the DFT code, with the same PAW files. A threshold shift is the vacuum step of a blank, which is the same stack with a layer of HfO₂, less this stack's.", "check_against_measurements": "This method missed its check: for six elements, differences between mean shifts were 0.32 V off, where 0.25 was allowed and predicting no change gives 0.44. That supports a large change's direction, and not its size. The other quantities are unchecked. No measured shift was compared for Mo. Measured with Sc alone, in other stacks: −0.05 V for a whole film of its oxide, with fixed charge taken out (Adachi et al., ECS Transactions 11(4), 157, 2007).", "limits": "There is no silicon channel, gate metal or fixed charge, and the layer was put at the interface by hand. The potentials have no explicit long-range electrostatics. PET-MAD's energies favour large dipoles more than r²SCAN's do, so it probably exaggerates differences between layers. The slab's free faces can set its gap. The melt's height is fixed by an assumed volume for each oxide, which the added thickness mostly repeats.", "note": "This is one small glass. Its step scatters from glass to glass by 0.6 to 1.2 V, depending on the layer, so only the mean of many is a prediction. A state's shares are as the DFT code divides it among the atoms, and another division would give other shares.", "zero_of_the_shifts": "The blank only adds HfO₂ to HfO₂, which should shift nothing, yet its vacuum step lies 0.26 ± 0.05 V from that of the stack with no layer, for an unknown cause. So the zero of these shifts is unsure by about that much, and those from the blank were mostly more negative than the measured ones. This layer's mean shift is negative from the blank and positive from the stack with no layer, so the calculation doesn't show which way it moves a threshold.", "threshold_shift_of_all_cells_V": {"mean": -0.052, "standard_error": 0.078, "cells": 125, "mean_from_the_stack_with_no_layer": 0.204}, "r2SCAN": {"vacuum_step_hafnia_less_silica_eV": -1.383, "slab_gap_eV": 2.224, "highest_filled_state_shares": {"O": 0.93, "Si": 0.01, "Hf": 0.01, "Sc": 0.05, "Mo": 0.0}, "lowest_empty_state_shares": {"O": 0.36, "Si": 0.01, "Hf": 0.01, "Sc": 0.03, "Mo": 0.59}, "threshold_shift_V": -0.261, "largest_force_left_eV_per_angstrom": 0.118, "dopants": {"Mo": {"effective_coordination_number": 4.32, "oxygen_bond_angstrom": 1.836, "share_of_its_oxygens_on_Si": 0.2, "share_of_its_oxygens_on_Hf": 0.3}, "Sc": {"effective_coordination_number": 4.45, "oxygen_bond_angstrom": 2.04, "share_of_its_oxygens_on_Si": 0.3, "share_of_its_oxygens_on_Hf": 0.52}}, "Si_O_Si_bridges": 44, "oxygens_on_one_Si": 8, "O_O_bonds": 0}, "structure_from_the_learned_potentials": {"cell_angstrom": [10.5, 10.5, 29.0], "elements": "O O O O O O Si Si Si O O O Si O Si Si Si Si O O O O O Si O O O Si O O Si O O O Si O O O Si O O Si O O O O O Si Si O Si O O O O O Si O O Si O Si O Si Si Si O O Si O O O O Hf Hf O Hf Hf O O Hf O O O Hf O O O O O O O Hf O Hf O O O O O Hf Hf O O O Hf Hf Hf O Hf O Hf O O O Hf O Hf O O O O O Hf O O O O O Hf O O Hf O Hf O O O Hf O O Hf Hf O O Sc O O Sc O O O O O Mo O O O Sc O Sc Sc Sc O O Mo O", "tags": "11001100000011010001100001110101101101101100000100001011100001010101011112222112122221212122212121222122211211112112121221211112221211111111221211111111111111111111111", "positions_angstrom": [[5.3, 6.807, 13.065], [2.805, 4.433, 9.732], [2.245, 6.961, 5.858], [9.739, 0.756, 5.071], [8.776, 10.135, 10.881], [6.405, 10.295, 10.351], [4.377, 3.445, 6.639], [8.325, 4.834, 6.42], [2.793, 5.748, 6.786], [3.972, 4.904, 6.007], [1.731, 2.239, 8.709], [9.006, 8.667, 5.399], [4.038, 0.152, 11.665], [2.655, 0.276, 12.6], [6.05, 4.673, 8.647], [7.455, 0.349, 11.415], [5.438, 9.182, 6.476], [8.047, 7.608, 6.196], [8.058, 1.578, 6.842], [0.373, 5.671, 12.217], [3.819, 6.097, 11.181], [2.16, 9.079, 7.609], [0.265, 2.458, 6.648], [9.608, 6.411, 8.431], [4.755, 3.789, 8.2], [7.009, 3.836, 9.651], [7.604, 9.235, 15.421], [10.346, 9.86, 11.139], [3.973, 8.956, 5.8], [0.236, 7.595, 15.037], [6.451, 1.424, 6.72], [7.441, 1.991, 11.533], [2.842, 7.783, 13.572], [10.213, 9.863, 7.278], [9.989, 5.017, 11.088], [0.272, 3.88, 10.207], [1.187, 9.284, 5.201], [5.391, 5.909, 9.383], [1.469, 1.431, 12.509], [9.506, 5.06, 7.532], [9.417, 6.097, 9.987], [4.751, 5.422, 12.375], [5.422, 9.258, 8.119], [1.712, 4.614, 7.258], [3.032, 2.526, 6.526], [6.487, 8.022, 6.069], [5.645, 2.652, 6.008], [3.744, 5.751, 9.563], [9.346, 2.083, 5.982], [3.34, 6.514, 8.099], [2.411, 8.58, 6.073], [6.914, 4.845, 7.266], [7.14, 10.179, 12.9], [8.411, 7.38, 7.805], [0.567, 9.513, 9.722], [0.154, 8.754, 12.223], [1.747, 3.237, 10.064], [0.404, 7.352, 8.202], [8.251, 6.157, 5.483], [1.647, 2.975, 7.28], [6.047, 0.08, 5.916], [4.316, 8.123, 13.115], [5.942, 1.275, 8.253], [7.313, 3.59, 11.211], [10.173, 9.781, 5.657], [5.378, 0.036, 9.15], [8.738, 3.546, 5.498], [4.012, 0.383, 10.025], [0.667, 8.96, 8.222], [4.001, 4.389, 13.332], [4.421, 9.068, 11.796], [2.132, 2.565, 11.507], [7.342, 4.08, 18.169], [2.062, 4.445, 22.396], [9.059, 4.439, 22.402], [0.31, 0.303, 22.105], [0.315, 7.028, 23.498], [7.318, 8.078, 19.792], [5.564, 9.417, 20.19], [7.313, 5.554, 22.118], [0.262, 1.785, 15.95], [7.313, 0.305, 22.112], [5.564, 5.884, 23.929], [0.294, 3.025, 21.914], [3.811, 1.775, 23.497], [8.98, 4.179, 20.263], [2.06, 0.635, 23.915], [7.317, 6.591, 18.265], [5.559, 3.073, 23.882], [2.01, 6.903, 20.041], [2.07, 8.328, 23.861], [3.829, 8.277, 21.909], [0.306, 1.776, 23.497], [9.242, 2.985, 15.999], [3.82, 7.03, 23.497], [4.076, 3.93, 18.104], [9.066, 8.326, 23.875], [3.09, 5.081, 15.865], [2.066, 5.888, 23.921], [2.053, 3.075, 23.864], [5.565, 9.69, 22.393], [9.044, 0.176, 18.451], [9.062, 0.63, 23.922], [3.814, 0.305, 22.103], [5.57, 8.326, 23.872], [7.317, 2.756, 19.774], [5.512, 0.098, 18.415], [5.565, 4.439, 22.405], [3.79, 1.339, 18.171], [3.809, 2.703, 19.791], [2.156, 4.136, 20.168], [5.605, 5.498, 18.683], [5.556, 0.63, 23.92], [9.588, 0.148, 16.354], [0.3, 9.358, 18.299], [7.309, 1.776, 23.504], [5.314, 0.076, 16.233], [9.061, 9.689, 22.395], [5.605, 1.612, 19.893], [9.068, 5.883, 23.926], [3.819, 3.026, 21.916], [9.043, 1.653, 19.891], [3.817, 5.552, 22.113], [0.296, 8.01, 19.827], [0.369, 1.429, 18.15], [5.574, 4.168, 20.225], [7.329, 9.454, 18.292], [9.052, 3.073, 23.88], [7.307, 3.023, 21.919], [2.063, 9.694, 22.389], [2.07, 1.612, 20.012], [0.311, 5.551, 22.112], [3.794, 7.968, 19.797], [2.051, 9.422, 20.223], [0.347, 2.797, 19.765], [7.312, 1.455, 17.969], [6.046, 4.29, 12.052], [9.052, 6.886, 20.118], [2.116, 0.15, 18.541], [3.851, 6.46, 18.336], [0.309, 8.276, 21.912], [7.317, 7.03, 23.504], [9.088, 5.478, 18.676], [7.319, 8.274, 21.914], [4.954, 1.224, 12.475], [7.356, 2.778, 16.428], [6.883, 1.555, 14.756], [3.748, 2.07, 14.92], [3.503, 0.118, 15.194], [5.517, 3.612, 15.813], [1.986, 2.807, 16.574], [0.204, 6.701, 18.182], [3.794, 9.326, 18.299], [4.873, 9.223, 14.268], [3.623, 3.535, 16.268], [0.235, 4.214, 18.38], [8.656, 4.296, 11.707], [9.07, 9.438, 20.204], [1.943, 5.521, 18.602], [1.88, 10.355, 16.318], [0.272, 8.971, 16.244], [0.928, 7.291, 13.236], [5.174, 2.814, 13.653], [0.972, 1.722, 14.03], [0.276, 0.851, 11.622], [6.523, 10.249, 14.66], [5.596, 6.899, 20.114]]}, "structure_after_r2SCAN": {"cell_angstrom": [10.5, 10.5, 29.0], "elements": "O O O O O O Si Si Si O O O Si O Si Si Si Si O O O O O Si O O O Si O O Si O O O Si O O O Si O O Si O O O O O Si Si O Si O O O O O Si O O Si O Si O Si Si Si O O Si O O O O Hf Hf O Hf Hf O O Hf O O O Hf O O O O O O O Hf O Hf O O O O O Hf Hf O O O Hf Hf Hf O Hf O Hf O O O Hf O Hf O O O O O Hf O O O O O Hf O O Hf O Hf O O O Hf O O Hf Hf O O Sc O O Sc O O O O O Mo O O O Sc O Sc Sc Sc O O Mo O", "tags": "11001100000011010001100001110101101101101100000100001011100001010101011112222112122221212122212121222122211211112112121221211112221211111111221211111111111111111111111", "positions_angstrom": [[5.293, 6.771, 13.067], [2.787, 4.484, 9.642], [2.245, 6.961, 5.858], [9.739, 0.756, 5.071], [8.905, 10.46, 10.633], [6.464, 10.275, 10.306], [4.377, 3.445, 6.639], [8.325, 4.834, 6.42], [2.793, 5.748, 6.786], [3.972, 4.904, 6.007], [1.731, 2.239, 8.709], [9.006, 8.667, 5.399], [4.115, 0.058, 11.627], [2.739, 0.318, 12.556], [6.05, 4.673, 8.647], [7.533, 0.428, 11.291], [5.438, 9.182, 6.476], [8.047, 7.608, 6.196], [8.058, 1.578, 6.842], [0.361, 5.794, 12.213], [3.781, 6.061, 11.185], [2.16, 9.079, 7.609], [0.265, 2.458, 6.648], [9.608, 6.411, 8.431], [4.755, 3.789, 8.2], [7.06, 3.88, 9.623], [7.837, 9.408, 15.242], [10.411, 10.043, 11.044], [3.973, 8.956, 5.8], [0.218, 7.839, 14.869], [6.451, 1.424, 6.72], [7.359, 2.062, 11.5], [2.866, 7.92, 13.544], [10.213, 9.863, 7.278], [10.01, 5.05, 11.116], [0.327, 3.881, 10.312], [1.187, 9.284, 5.201], [5.392, 5.906, 9.394], [1.639, 1.547, 12.348], [9.506, 5.06, 7.532], [9.427, 6.081, 9.98], [4.72, 5.421, 12.374], [5.422, 9.258, 8.119], [1.712, 4.614, 7.258], [3.032, 2.526, 6.526], [6.487, 8.022, 6.069], [5.645, 2.652, 6.008], [3.748, 5.772, 9.549], [9.346, 2.083, 5.982], [3.34, 6.514, 8.099], [2.411, 8.58, 6.073], [6.914, 4.845, 7.266], [7.414, 10.161, 12.726], [8.411, 7.38, 7.805], [0.645, 9.48, 9.721], [0.109, 9.037, 12.25], [1.797, 3.269, 10.028], [0.404, 7.352, 8.202], [8.251, 6.157, 5.483], [1.647, 2.975, 7.28], [6.047, 0.08, 5.916], [4.369, 8.127, 13.096], [5.942, 1.275, 8.253], [7.326, 3.66, 11.182], [10.173, 9.781, 5.657], [5.407, 0.029, 9.134], [8.738, 3.546, 5.498], [4.061, 0.386, 10.018], [0.667, 8.96, 8.222], [3.993, 4.388, 13.38], [4.414, 8.965, 11.693], [2.404, 2.638, 11.403], [7.464, 4.416, 17.656], [2.195, 4.785, 21.866], [9.192, 4.779, 21.872], [0.443, 0.644, 21.575], [0.448, 7.369, 22.968], [7.456, 8.389, 19.277], [5.688, 9.741, 19.702], [7.446, 5.894, 21.588], [0.362, 2.338, 15.613], [7.446, 0.645, 21.582], [5.697, 6.225, 23.399], [0.427, 3.366, 21.384], [3.944, 2.116, 22.967], [9.117, 4.535, 19.734], [2.193, 0.976, 23.385], [7.453, 6.936, 17.73], [5.692, 3.413, 23.352], [2.141, 7.239, 19.51], [2.203, 8.669, 23.331], [3.962, 8.618, 21.379], [0.439, 2.117, 22.967], [9.347, 3.512, 15.533], [3.953, 7.371, 22.967], [4.292, 4.24, 17.476], [9.199, 8.666, 23.345], [3.308, 5.714, 15.499], [2.199, 6.229, 23.391], [2.186, 3.415, 23.334], [5.698, 10.03, 21.863], [9.148, 0.534, 17.979], [9.195, 0.971, 23.392], [3.948, 0.645, 21.573], [5.703, 8.667, 23.342], [7.443, 3.11, 19.265], [5.637, 0.443, 18.004], [5.698, 4.78, 21.875], [3.912, 1.648, 17.716], [3.946, 3.068, 19.235], [2.301, 4.49, 19.609], [5.744, 5.831, 18.138], [5.69, 0.97, 23.39], [9.654, 0.694, 15.9], [0.365, 9.693, 17.74], [7.442, 2.117, 22.974], [5.504, 0.29, 15.886], [9.194, 10.03, 21.865], [5.728, 1.971, 19.438], [9.201, 6.223, 23.396], [3.952, 3.366, 21.386], [9.19, 2.015, 19.379], [3.95, 5.893, 21.582], [0.42, 8.343, 19.29], [0.564, 1.8, 17.671], [5.698, 4.52, 19.691], [7.463, 9.811, 17.842], [9.186, 3.414, 23.35], [7.44, 3.364, 21.389], [2.196, 10.035, 21.859], [2.215, 1.965, 19.533], [0.444, 5.891, 21.582], [3.924, 8.274, 19.279], [2.143, 9.752, 19.701], [0.507, 3.154, 19.262], [7.415, 1.801, 17.525], [5.997, 4.321, 11.977], [9.177, 7.218, 19.59], [2.251, 0.483, 18.057], [3.99, 6.783, 17.841], [0.442, 8.616, 21.382], [7.45, 7.371, 22.974], [9.22, 5.812, 18.134], [7.452, 8.615, 21.384], [5.106, 0.976, 12.518], [7.5, 3.103, 15.955], [7.056, 1.677, 14.42], [3.911, 2.209, 14.637], [3.666, 0.296, 14.838], [5.729, 3.907, 15.28], [2.15, 3.42, 15.978], [0.348, 6.999, 17.712], [3.921, 9.645, 17.807], [5.086, 9.201, 14.135], [3.778, 4.084, 15.592], [0.358, 4.513, 17.826], [8.66, 4.338, 11.731], [9.218, 9.777, 19.702], [2.069, 5.868, 18.036], [2.009, 10.689, 15.89], [0.31, 9.5, 15.696], [0.931, 7.471, 13.14], [5.397, 2.738, 13.462], [1.045, 1.996, 13.756], [0.499, 1.012, 11.374], [6.702, 10.335, 14.443], [5.74, 7.228, 19.585]]}, "run_times": ["melt and quench of 2 cells with the learned potential PET-MAD, 64 runs (167 atoms): 2,486 to 5,265 s each on 4 vCPUs (AMD EPYC, Intel Xeon).", "r²SCAN relaxation, 127 runs (167 atoms): 100 to 968 s each on 16 vCPUs (AMD EPYC, Intel Xeon).", "HSE06 single point, 4 runs (167 atoms): 435 to 449 s each on 16 vCPUs (AMD EPYC)."]}